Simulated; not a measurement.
{"formula": "BaEuZn2O2Se2", "space_group": "P3m1", "property": "plasma frequency and Fermi velocity", "method": {"name": "r²SCAN", "program": "The DFT code and BoltzTraP2 26.3.1", "known_error": "In our tests on 28 metals, its plasma frequencies missed the measured ones by 13% in the median and were mostly too high, most of all in the magnets Fe and FeSn, at 1.7 and 2.6 times the measured."}, "notes": ["BoltzTraP2 interpolated the bands from 362 irreducible k-points. The sums over the Fermi surface are at 300 K, without spin–orbit coupling. The plasma frequency is Drude's, unscreened. All electrons are taken to have one mean free path λ, which isn't calculated. Correlations that make electrons heavier are left out.", "r²SCAN puts europium's filled 4f states too high, so the real crystal may be a semiconductor, with no Fermi surface.", "These are the figures of the magnetic order that is given, and can change much with that order.", "The remaining notes are on the crystal's structure and ground state.", "r²SCAN can make the volume of a compound of divalent Eu 5% too small.", "r²SCAN can choose the wrong magnetic order in a metal."], "caution": "Some of these results are doubtful; see the notes after them.", "structure": {"cell": {"a": 4.08, "c": 11.952}, "sites": [["Ba", "1a", 0, 0, 0], ["Eu", "1b", "1/3", "2/3", 0.5009], ["Zn", "1c", "2/3", "1/3", 0.2915], ["Zn", "1c", "2/3", "1/3", 0.7696], ["O", "1c", "2/3", "1/3", 0.4504], ["O", "1c", "2/3", "1/3", 0.9282], ["Se", "1a", 0, 0, 0.6948], ["Se", "1b", "1/3", "2/3", 0.2184]], "relaxed_in": "r²SCAN", "starting_structure": "a calculated one from the Open Quantum Materials Database"}, "values": {"plasma_frequency_eV": 1.06, "rms_fermi_velocity_1e5_m_per_s": 2.0, "resistivity_times_mean_free_path_1e-16_ohm_m2": 178, "lowest_plasma_frequency_eV": 0.29, "highest_plasma_frequency_eV": 1.28, "resistivity_times_mean_free_path_along_best_axis_1e-16_ohm_m2": 121, "resistivity_times_mean_free_path_along_worst_axis_1e-16_ohm_m2": null, "spin_polarisation_of_current_percent": 4}, "ground_state": {"method": "r²SCAN", "program": "dft", "energy_above_hull_meV_per_atom": 39, "magnetic_order": "ferromagnetic", "kind_of_order_is_decided_in_this_method": false}, "notes_on_the_results": {"notes": ["The plasma frequency is 1.28 eV in the ab plane and 0.29 along c, with a root mean square of 1.06.", "The resistivity times λ is 121 × 10⁻¹⁶ Ω m² in the ab plane and 3400 along c, with a harmonic mean of 178. A product of over 999 isn't given as a value, since it is only rough, and the k-mesh's noise can make it far too low.", "The mean plasma frequency is 0.76 eV for the majority spin and 0.73 eV for the minority spin, which add in squares. In these sums the two spins have 0.22 and 0.01 states per eV and atom, with root-mean-square velocities of 1.49 and 5.56 × 10⁵ m/s. With one relaxation time, the current's spin polarisation is 4%, in favour of the majority spin.", "In this method it has few carriers, whose number rests on a slight overlap of the bands, so these figures are only rough.", "The remaining notes are on the crystal's structure and ground state.", "The magnetic order is undecided, since the lowest states are too close to rank with confidence.", "r²SCAN puts europium's filled 4f states too high, which often closes a gap, and then makes its magnetic order unreliable. In that functional the crystal's electrons nearly fill whole bands, so the real one may well be a semiconductor."]}, "run_times": {"this_property": ["r²SCAN single point with band energies, 5 runs (8 atoms, 576 k-points, spin-polarised): from 37 s (bands at 69 k-points) to 72 s (bands at 320 k-points) on 16 vCPUs (Intel Xeon), summing to 4.7 min.", "BoltzTraP2, band interpolation and Boltzmann transport, 3 runs (8 atoms, 11 bands): from 7 s (162 irreducible k-points) to 9 s (362 irreducible k-points) on 4 vCPUs (AMD EPYC), summing to 24 s.", "Together these used 76 vCPU-minutes."]}}